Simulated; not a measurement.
{"formula": "Rb2Li2SiO4", "space_group": "P-1", "property": "point defect", "of": {"defect": "Mg on Li's site", "site": ["Li", "2i", 0.4287, 0.1857, 0.4387]}, "method": {"name": "DD-RSH-CAM supercell at one k-point, with the atoms held where r²SCAN left them after a search in PBEsol, and corrected for its size", "program": "VASP 6.6.1, with our DFT code for the band gap and the permittivities, and pydefect 0.10.1 for the correction", "known_error": "Seventeen donors' levels were 0.19 eV from measured ones on average, but the six deeper than 0.1 eV were 0.4 off and the worst 1.7."}, "notes": ["Charges from +1 to −1 were calculated, in a supercell of 72 atoms whose images lie 10.3 Å apart. There, at one mean-value k-point, away from Γ, VASP relaxed twelve defect structures with PBEsol, and then, with r²SCAN, the best at each charge that the defect held. A relaxation stops, often at its first step in the second functional, once it is predicted to gain under 4 meV more in the first or 8 meV in the second, and that gain is counted. One that runs out of steps may have up to 50 meV left. The size correction (after Kumagai and Oba) uses a static permittivity of 7.0 to 9.9 by axis. Of two sites it is on the one that is lowest at a charge of +1, by 0.00 eV in PBEsol. Its other charges were started only there, and on another site its levels may differ.", "VASP then ran DD-RSH-CAM on four of the defect's structures and on the perfect cell, with the atoms held. Those are the states that were stable in r²SCAN or might become so, and the hybrid hasn't tested any other charge. The valence-band top is the perfect cell's highest level, moved by r²SCAN's step from its k-point to the true top, and the gap of 8.2 eV is DD-RSH-CAM's by our DFT code. DD-RSH-CAM's share of exact exchange falls from 100% at short range to 38% at long range, which is the inverse of the crystal's electronic permittivity, and is half way between at 0.3 Å.", "Only the nearest neighbours are listed, so longer bonds may be left out.", "In our tests on nine oxides of Zn, Cd or main-group metals, DD-RSH-CAM's gap was always wider than the measured one, by 0.7 eV on average. So this gap may be too wide, and levels may lie nearer one edge or both than is given.", "The remaining notes are on the crystal's structure and ground state.", "The gap in r²SCAN is typically 20 to 30% too narrow, by our tests."], "caution": "Some of these results are doubtful; see the notes after them.", "structure": {"cell": {"a": 5.458, "b": 5.634, "c": 8.672, "alpha": 83.65, "beta": 74.92, "gamma": 85.94}, "sites": [["Rb", "2i", 0.025, 0.1521, 0.2651], ["Rb", "2i", 0.2911, 0.7256, 0.0205], ["Li", "2i", 0.1971, 0.593, 0.4197], ["Li", "2i", 0.4287, 0.1857, 0.4387], ["Si", "2i", 0.3535, 0.3137, 0.72], ["O", "2i", 0.1398, 0.3581, 0.6128], ["O", "2i", 0.2298, 0.2057, 0.9023], ["O", "2i", 0.4196, 0.8663, 0.3807], ["O", "2i", 0.4994, 0.5598, 0.7191]], "relaxed_in": "r²SCAN", "starting_structure": "a calculated one from the Materials Project"}, "values": {"host_band_gap_eV": 8.23, "stable_charges": [1, 0, -1], "further_charges_may_be_stable": true, "transition_levels": [{"charges": "+1/0", "above_valence_band_eV": 6.98, "below_conduction_band_eV": 1.25}, {"charges": "0/-1", "above_valence_band_eV": 7.72, "below_conduction_band_eV": 0.52}]}, "ground_state": {"method": "r²SCAN", "program": "our DFT code", "energy_above_hull_meV_per_atom": 0, "magnetic_order": "none"}, "notes_on_the_results": {"notes": ["As the Fermi level rises through the gap, the defect's charge goes from +1 to 0, then −1. (+1/0) lies 6.98 eV above the valence-band top and 1.25 eV below the conduction-band bottom. (0/−1) lies 7.72 eV above the valence-band top and 0.52 eV below the conduction-band bottom.", "Counting from the valence-band top, the study from r²SCAN's energies, in HSE06's gap of 5.7 eV, has (+1/0) at 4.52 eV. That puts (+1/0) 1.21 eV below HSE06's conduction-band bottom. That study's energy at a charge of 0 isn't plain r²SCAN's, whose self-interaction tends to spread a carrier. The trapped electron's energy is taken from its orbital, as calculated in the same structure without that carrier. Not all of that study's levels are settled.", "At a charge of +1, it has 4 O at 1.88 to 2.01 Å, where Li had 4 O at 1.86 to 2.14 Å. At a charge of 0, with one unpaired electron and 65% of the atoms' spin on two Rb and one Mg, it has 4 O at 1.96 to 2.16 Å, where Li had 4 O at 1.86 to 2.14 Å, and lies 0.4 Å off the site. At a charge of −1, it has 4 O at 1.99 to 2.27 Å, where Li had 4 O at 1.86 to 2.14 Å, and lies 0.5 Å off the site.", "With self-interaction taken out, the study in r²SCAN traps an electron 1.21 eV from the conduction-band bottom, at a charge of 0. Methods can differ by half an eV or more on such a carrier, even on one structure.", "No starting structure put a second electron into the first one's distortion, so a state with two may lie lower than any here, which would deepen its level or add one."]}, "run_times": {"this_property": ["Our DFT code, r²SCAN DFPT permittivity and Born charges with their ground state (18 atoms, 36 k-points, further k-points of its own for the field's response): 27 s on 16 vCPUs (Intel Xeon).", "Our DFT code, RPA@r²SCAN dielectric matrix at one q-point with its ground state (18 atoms, 2 k-points, 1,067 empty bands, 150 eV screening cutoff): 38 s on 16 vCPUs (Intel Xeon).", "Our DFT code, DD-RSH-CAM single point (18 atoms, 24 k-points): 96 s on 16 vCPUs (Intel Xeon).", "Our DFT code, DD-RSH-CAM's screened stand-in single point with band energies (18 atoms, 24 k-points, bands at 1 k-point): 78 s on 16 vCPUs (Intel Xeon).", "Our DFT code, r²SCAN single point (18 atoms, 36 k-points): 9 s on 4 vCPUs (Intel Xeon).", "Our DFT code, HSE06 single point with band energies (18 atoms, 24 k-points, bands at 1 k-point): 49 s on 16 vCPUs (AMD EPYC).", "Our DFT code, r²SCAN single point with band energies (18 atoms, 84 k-points, bands at 4 k-points): 8 s on 16 vCPUs (Intel Xeon).", "Our DFT code, r²SCAN DFPT Γ-point phonons, permittivity and Born charges with their ground state (18 atoms, 36 k-points, further k-points of its own for the field's response): 1.7 min on 4 vCPUs (Intel Xeon 6975P-C).", "pydefect, finite-size charge corrections, 21 runs: 2 to 4 s each on 4 vCPUs, summing to 55 s.", "Its runs, timed or not, include those on the perfect crystal, and the semilocal search for the defect's structures."]}}